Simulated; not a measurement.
{"formula": "Ca2Ag4In3", "space_group": "P-3m1", "property": "electric field gradients and quadrupole couplings", "method": {"name": "r²SCAN", "program": "dft", "known_error": "In our tests on 74 crystals, 83 quadrupole couplings of various elements lay typically 10% from the measured ones, and within 25% four times in five, though small ones can be far off."}, "notes": ["The gradients are for atoms at rest. Vzz is the tensor's principal value of largest size. A coupling is the size of eQVzz/h, for the isotope's tabulated quadrupole moment Q (Stone, IAEA, INDC(NDS)-0833, 2021). A site's number counts its element's sites in the structure's order.", "Spin–orbit coupling is left out, which can move the gradients at and beside In. In our tests it moved some heavy elements' by next to nothing, and Bi's in Bi₂Se₃ by over half."], "caution": "Some of these results are doubtful; see the notes after them.", "values": {"sites": {"Ca": {"Vzz_1e21_V_per_m2": 0.2, "asymmetry": 0.0, "isotope": "43Ca", "quadrupole_coupling_size_MHz": 0.196, "highest_NQR_line_MHz": 0.042}, "Ag1": {"Vzz_1e21_V_per_m2": -0.71, "asymmetry": 0.0}, "Ag2": {"Vzz_1e21_V_per_m2": 1.62, "asymmetry": 0.0}, "In1": {"Vzz_1e21_V_per_m2": 11.2, "asymmetry": 0.0, "Vzz_axis": "along c (towards a neighbouring Ag)", "isotope": "115In", "quadrupole_coupling_size_MHz": 209, "highest_NQR_line_MHz": 34.9}, "In2": {"Vzz_1e21_V_per_m2": -1.22, "asymmetry": 0.0, "Vzz_axis": "along c (towards a neighbouring Ag)", "isotope": "115In", "quadrupole_coupling_size_MHz": 22.8, "highest_NQR_line_MHz": 3.8}}}, "structure": {"cell": {"a": 4.943, "c": 9.38}, "sites": [["Ca", "2d", "1/3", "2/3", 0.222], ["Ag", "2c", 0, 0, 0.3505], ["Ag", "2d", "1/3", "2/3", 0.9064], ["In", "1a", 0, 0, 0], ["In", "2d", "1/3", "2/3", 0.5869]], "relaxed_in": "r²SCAN", "starting_structure": "a calculated one from the Alexandria database"}, "ground_state": {"method": "r²SCAN", "program": "dft", "energy_above_hull_meV_per_atom": 72, "magnetic_order": "none"}, "notes_on_the_results": {"notes": ["At In2, a coarser mesh of k-points changes the gradient by 6%.", "By Löwdin's projections, In1's p orbital along the axis of Vzz holds 0.80 electrons, and the two across it 0.96 each on average; In2's p orbital along the axis of Vzz holds 0.85 electrons, and the two across it 0.79 each on average. These counts move charge from anions to cations, so they compare only between sites with like neighbours, and to about 0.03 electron. In our tests an imbalance of under 0.2 electron followed the gradient poorly.", "At Ca, Ag1 and Ag2, a coarser mesh of k-points may change the gradient by up to a quarter, or by 0.04 × 10²¹ V/m² where it is small."]}, "run_times": {"this_property": ["r²SCAN single point with electric field gradients, 2 runs (9 atoms): 10 s (2,601 k-points) and 15 s (1,125 k-points) on 16 vCPUs.", "r²SCAN single point (9 atoms, 576 k-points): 46 s on 4 vCPUs (Intel Xeon).", "Together these used 9.7 vCPU-minutes."]}}